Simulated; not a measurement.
{"formula": "SrZn3(CO3)4", "space_group": "R32", "property": "Bader charges", "method": {"name": "r²SCAN, with Bader's analysis of the density", "program": "our DFT code", "known_error": "In our tests on over 100 crystals, our DFT code's and VASP's mean charges of an element differed by 0.01 e in the median, and by about 0.3 e at most, in perchlorates, where our DFT code's match a calculation with all the electrons."}, "notes": ["A Bader charge is not an oxidation state: in a salt it's usually smaller, and in an alloy it also counts how the atoms share the space.", "Our own script averages the atoms' charges, and gives any maximum of the density on a bond between two like atoms of a non-metal or metalloid to those atoms.", "The remaining notes are on the crystal's structure and ground state.", "The gap in r²SCAN is typically 20 to 30% too narrow, by our tests."], "structure": {"cell": {"a": 9.602, "c": 7.932}, "sites": [["Sr", "3a", 0, 0, 0], ["Zn", "9d", 0.5419, 0, 0], ["C", "3b", 0, 0, 0.5], ["C", "9e", 0.4543, 0, 0.5], ["O", "9e", 0.5895, 0, 0.5], ["O", "9e", 0.8657, 0, 0.5], ["O", "18f", 0.0096, 0.2099, 0.1882]], "relaxed_in": "r²SCAN", "starting_structure": "a calculated one from the Alexandria database"}, "values": {"mean_charges_e": {"Sr": 1.68, "Zn": 1.47, "C": 2.38, "O": -1.3}, "mean_basin_volumes_Å3": {"Sr": 15.9, "Zn": 8.9, "C": 3.0, "O": 13.1}}, "ground_state": {"method": "r²SCAN", "program": "our DFT code", "energy_above_hull_meV_per_atom": 29, "magnetic_order": "none"}, "run_times": {"this_property": ["Our DFT code, r²SCAN single point with Bader charges (20 atoms, 176 k-points): 37 s on 4 vCPUs (AMD EPYC)."]}}